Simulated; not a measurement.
{"formula": "Cu3Zn3Te2O12", "space_group": "I2_13", "property": "Bader charges", "method": {"name": "r²SCAN+U (U = 3 eV on Cu), with Bader's analysis of the density", "program": "our DFT code", "known_error": "In our tests on over 100 crystals, our DFT code's and VASP's mean charges of an element differed by 0.01 e in the median, and by about 0.3 e at most, in perchlorates, where our DFT code's match a calculation with all the electrons."}, "notes": ["A Bader charge is not an oxidation state: in a salt it's usually smaller, and in an alloy it also counts how the atoms share the space.", "Our own script averages the atoms' charges, and gives any maximum of the density on a bond between two like atoms of a non-metal or metalloid to those atoms.", "The values leave out spin–orbit coupling.", "The remaining notes are on the crystal's structure and ground state.", "In our tests on ten oxides and oxychlorides of divalent Cu, the gap in r²SCAN with a U missed measured ones by 0.4 eV on average, and was from 1.0 too narrow to 0.4 too wide.", "r²SCAN+U can choose the wrong magnetic order, or give one to a crystal that really has none."], "caution": "The crystal's structure or ground state is in some doubt; see the notes after the results.", "values": {"mean_charges_e": {"Cu": 1.27, "Zn": 1.39, "Te": 3.4, "O": -1.23}, "mean_basin_volumes_Å3": {"Cu": 9.8, "Zn": 9.7, "Te": 8.7, "O": 12.1}}, "structure": {"cell": {"a": 9.592}, "sites": [["Cu", "12b", 0.4683, 0, 0.25], ["Zn", "12b", 0.965, 0, 0.25], ["Te", "8a", 0.2532, 0.2532, 0.2532], ["O", "24c", 0.1052, 0.3731, 0.825], ["O", "24c", 0.1094, 0.1314, 0.3288]], "relaxed_in": "r²SCAN+U (U = 3 eV on Cu)", "starting_structure": "a calculated one from the Materials Project"}, "ground_state": {"method": "r²SCAN+U", "program": "our DFT code", "energy_above_hull_meV_per_atom": 24, "magnetic_order": "antiferromagnetic", "kind_of_order_is_decided_in_this_method": false}, "notes_on_the_results": {"notes": ["The remaining notes are on the crystal's structure and ground state.", "The magnetic order is undecided, since the lowest states are too close to rank with confidence."]}, "run_times": {"this_property": ["Our DFT code, r²SCAN+U single point with Bader charges (40 atoms, 5×5×5 k-mesh, spin-polarised): 1.8 min on 16 vCPUs (AMD EPYC)."]}}